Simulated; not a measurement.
{"formula": "HfZr2C2", "space_group": "Immm", "property": "relaxed structure and formation energy", "method": {"name": "r²SCAN", "program": "dft", "known_error": "On alloys and other crystals with few anions or none in our tests, it missed measured formation enthalpies by 0.05 eV per atom and volumes by 1.5% on average. Its competing phases and elements may have used any of our builds. Put on one zero, their energies agreed within 0.13 meV per atom in nine of ten, but about one magnetic run in fifty ended in another state."}, "notes": ["A learned potential took the relaxation's first steps, and DFT finished it. No distortion of lower symmetry was looked for, except any that an order of spins or orbitals brings, so the crystal may be unstable against one.", "The values with spin–orbit coupling rest on a further run, with no atom moved. All the others leave it out.", "The hull is built from a list of measured and predicted phases of these elements, in the same method. Most of those were relaxed by a learned potential and then loosely by DFT, which in a few left the potential's cell as it was.", "In our tests the cohesive energies of 22 transition metals missed by 0.4 eV per atom on average, and a compound carries its elements' errors in proportion.", "The states at the Fermi level are averaged over about 0.1 eV.", "The formation energy is relative to hcp Hf, ω-Zr (lower in r²SCAN than its usual form) and graphite.", "Our list of phases has no other structure of this formula, so none was compared."], "structure": {"cell": {"a": 3.319, "b": 4.698, "c": 9.901}, "sites": [["Hf", "2a", 0, 0, 0], ["Zr", "4i", 0, 0, 0.3216], ["C", "4j", 0.5, 0, 0.1648]], "relaxed_in": "r²SCAN", "before_relaxation": {"source": "a calculated one from the Alexandria database", "space_group": "Immm", "cell": {"a": 3.326, "b": 4.715, "c": 9.912}, "sites": [["Hf", "2a", 0, 0, 0], ["Zr", "4i", 0, 0, 0.3223], ["C", "4j", 0.5, 0, 0.1645]]}}, "values": {"formation_energy_eV_per_atom": -0.83, "energy_above_hull_meV_per_atom": 70, "cohesive_energy_eV_per_atom": 7.42, "band_gap_eV": 0.0, "states_at_fermi_level_per_eV_per_atom": 0.44, "unenhanced_sommerfeld_coefficient_mJ_per_K2_per_mol_of_atoms": 1.04, "density_g_per_cm3": 8.28, "volume_Å3_per_atom": 15.44, "magnetic_order": "none", "formation_energy_with_spin_orbit_eV_per_atom": -0.83, "band_gap_with_spin_orbit_eV": 0.0, "states_at_fermi_level_with_spin_orbit_per_eV_per_atom": 0.44, "dimensions_of_bonding": 3, "is_polar": false, "nearest_neighbours_Å": {"Zr–C": 2.27, "Hf–C": 2.33}, "neighbours": {"Hf": "4 C at 2.33 Å, 10 Zr (2 at 3.18 and 8 at 3.38 Å) and 2 Hf at 3.32 Å", "Zr": "4 C (2 at 2.27 and 2 at 2.35 Å), 5 Hf (1 at 3.18 and 4 at 3.38 Å) and 7 Zr (4 at 3.21, 2 at 3.32 and 1 at 3.53 Å)", "C": "4 Zr (2 at 2.27 and 2 at 2.35 Å) and 2 Hf at 2.33 Å"}, "lowest_mixture_of_other_formulas": [{"formula": "Zr3C2", "space_group": "Fddd", "share_of_atoms": 0.667, "formation_energy_eV_per_atom": -0.885, "structure_is_from": "OQMD"}, {"formula": "Hf3C2", "space_group": "Fddd", "share_of_atoms": 0.333, "formation_energy_eV_per_atom": -0.929, "structure_is_from": "Alexandria"}], "energy_above_that_mixture_meV_per_atom": 70}, "notes_on_the_results": {"notes": ["Through its 4 C, Hf shares edges with 2 Hf and 2 Zr, and corners with 12 Zr. Through its 4 C, Zr shares edges with 1 Hf and 4 Zr, and corners with 6 Hf and 4 Zr (Zr–C–Zr 94 to 173°).", "No lower state came from starting with parallel spins."]}, "run_times": {"relaxation_and_ground_state": ["The learned potential PET-MAD, first guess at the structure, which DFT may not use (5 atoms): 18 s on 4 vCPUs (AMD EPYC).", "r²SCAN single point, 5 runs (5 atoms): from 7 s (432 k-points, light settings) to 15 s (1,125 k-points) on 4 vCPUs (AMD EPYC), summing to 54 s.", "r²SCAN relaxation (5 atoms, 480 k-points, 5 steps): 16 s on 4 vCPUs (AMD EPYC).", "r²SCAN relaxation (5 atoms, 1,125 k-points, 4 steps): 11 s on 16 vCPUs (AMD EPYC).", "r²SCAN single point with band energies (5 atoms, 560 k-points, bands at 438 k-points): 15 s on 4 vCPUs (AMD EPYC).", "r²SCAN single point with density of states (5 atoms, 243 k-points, 1,944-point k-mesh for the density of states): 12 s on 4 vCPUs (AMD EPYC).", "r²SCAN+SOC single point with density of states (5 atoms, 243 k-points, 1,944-point k-mesh for the density of states): 12 s on 16 vCPUs (AMD EPYC).", "Together these used 14 vCPU-minutes."]}}